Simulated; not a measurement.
{"formula": "Sr3Cu4Zn2", "space_group": "C2/m", "property": "relaxed structure and formation energy", "method": {"name": "r²SCAN", "program": "dft", "known_error": "On alloys and other crystals with few anions or none in our tests, it missed measured formation enthalpies by 0.05 eV per atom and volumes by 1.5% on average. Its competing phases and elements may have used any of our builds. Put on one zero, their energies agreed within 0.13 meV per atom in nine of ten, but about one magnetic run in fifty ended in another state."}, "notes": ["A learned potential took the relaxation's first steps, and DFT finished it. No distortion of lower symmetry was looked for, except any that an order of spins or orbitals brings, so the crystal may be unstable against one.", "The hull is built from a list of measured and predicted phases of these elements, in the same method. Most of those were relaxed by a learned potential and then loosely by DFT, which in a few left the potential's cell as it was.", "In our tests the cohesive energies of 22 transition metals missed by 0.4 eV per atom on average, and a compound carries its elements' errors in proportion.", "The states at the Fermi level are averaged over about 0.1 eV.", "A label such as Sr1 counts that element's sites, in the structure's order.", "The formation energy is relative to fcc Sr (ferromagnetic in r²SCAN, unlike the real metal; the moments lower that metal by about 8 meV per Sr atom), fcc Cu and hcp Zn.", "Our list of phases has no other structure of this formula, so none was compared."], "values": {"formation_energy_eV_per_atom": -0.122, "energy_above_hull_meV_per_atom": 25, "cohesive_energy_eV_per_atom": 2.78, "band_gap_eV": 0.0, "states_at_fermi_level_per_eV_per_atom": 0.56, "unenhanced_sommerfeld_coefficient_mJ_per_K2_per_mol_of_atoms": 1.31, "density_g_per_cm3": 5.39, "volume_Å3_per_atom": 22.16, "magnetic_order": "none", "dimensions_of_bonding": 3, "is_polar": false, "nearest_neighbours_Å": {"Cu–Zn": 2.49, "Cu–Cu": 2.56, "Sr–Cu": 3.01}, "neighbours": {"Sr1": "8 Cu (2 at 3.01 and 6 at 3.42 Å, the nearest two 180° apart), 6 Zn (2 at 3.52 and 4 at 3.74 Å) and 4 Sr at 3.90 Å", "Sr2": "6 Cu (2 at 3.15, 1 at 3.20 and 3 at 3.22 Å), 4 Zn (1 at 3.31, 1 at 3.37 and 2 at 3.58 Å) and 5 Sr (1 at 3.70, 2 at 3.77 and 2 at 3.90 Å)", "Cu1": "2 Cu at 2.56 and 2.83 Å, 2 Zn at 2.57 Å and 6 Sr (2 at 3.15, 3 at 3.22 and 1 at 3.42 Å)", "Cu2": "3 Zn at 2.49 Å, 3 Cu (1 at 2.56 and 2 at 2.60 Å) and 4 Sr (1 at 3.01, 1 at 3.20 and 2 at 3.42 Å)", "Zn": "5 Cu (3 at 2.49 and 2 at 2.57 Å) and 7 Sr at 3.31 to 3.74 Å"}, "lowest_mixture_of_other_formulas": [{"formula": "SrCu2Zn", "space_group": "R-3m", "share_of_atoms": 0.667, "formation_energy_eV_per_atom": -0.161, "structure_is_from": "OQMD"}, {"formula": "SrCu", "space_group": "P6_3/mmc", "share_of_atoms": 0.222, "formation_energy_eV_per_atom": -0.076, "structure_is_from": "the Materials Project"}, {"formula": "SrZn", "space_group": "Pnma", "share_of_atoms": 0.111, "formation_energy_eV_per_atom": -0.201, "structure_is_from": "the Materials Project"}], "energy_above_that_mixture_meV_per_atom": 25}, "structure": {"cell": {"a": 10.97, "b": 4.352, "c": 8.601, "beta": 103.75}, "sites": [["Sr", "2a", 0, 0, 0], ["Sr", "4i", 0.3794, 0, 0.6185], ["Cu", "4i", 0.0917, 0, 0.6469], ["Cu", "4i", 0.2521, 0, 0.9174], ["Zn", "4i", 0.3161, 0, 0.2154]], "relaxed_in": "r²SCAN", "before_relaxation": {"source": "a calculated one from the Alexandria database", "space_group": "C2/m", "cell": {"a": 11.09, "b": 4.36, "c": 8.715, "beta": 102.68}, "sites": [["Sr", "2a", 0, 0, 0], ["Sr", "4i", 0.3779, 0, 0.6194], ["Cu", "4i", 0.0899, 0, 0.6439], ["Cu", "4i", 0.2542, 0, 0.9188], ["Zn", "4i", 0.3171, 0, 0.218]]}}, "notes_on_the_results": {"notes": ["The relaxed crystal is itself among the listed phases, one from Alexandria.", "No lower state came from starting with parallel spins."]}, "run_times": {"relaxation_and_ground_state": ["The learned potential PET-MAD, first guess at the structure, which DFT may not use (9 atoms): 12 s on 4 vCPUs (AMD EPYC).", "r²SCAN single point, 2 runs (9 atoms): 13 s (192 k-points, light settings) and 21 s (60 k-points, spin-polarised) on 4 vCPUs (AMD EPYC).", "r²SCAN single point, 3 runs (9 atoms): from 9 s (192 k-points, spin-polarised, light settings) to 15 s (480 k-points) on 16 vCPUs (AMD EPYC), summing to 34 s.", "r²SCAN relaxation, 2 runs (9 atoms): 12 s (200 k-points, 5 steps) and 19 s (480 k-points, 4 steps) on 16 vCPUs (AMD EPYC).", "r²SCAN single point with band energies (9 atoms, 240 k-points, bands at 347 k-points): 25 s on 16 vCPUs (AMD EPYC).", "Together these used 27 vCPU-minutes."]}}